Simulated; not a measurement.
{"formula": "C5H4BrCl2CuN", "space_group": "C2/c", "property": "magnetic ground state among collinear orders", "method": {"name": "r²SCAN+rVV10", "program": "dft", "known_error": "On insulators without a U in our tests, it told rightly whether a magnet has a net moment or is an antiferromagnet in 124 of 135, missed measured ordered moments by 0.4 μB on average, and gave an order to 9 of 22 that really have none. Its competing phases and elements may have used any of our builds. Put on one zero, their energies agreed within 0.13 meV per atom in nine of ten, but about one magnetic run in fifty ended in another state."}, "notes": ["The moments are spins alone, and a site's is that within a sphere whose radius is about 0.4 of its atom's shortest bond.", "A label such as Cl3 counts that element's sites, in the structure's order.", "r²SCAN binds monovalent Cu in halides too weakly against divalent Cu and the metal, by 0.3 to 0.5 eV for each Cu atom in our tests against measurement. So it makes the real CuCl, CuBr and CuI unstable, and halides with less Cu too stable.", "Without a U, the gap in r²SCAN+rVV10 of a compound with moments on an open d shell can be several times too narrow."], "caution": "Some of these results are doubtful; see the notes after them.", "structure": {"cell": {"a": 15.615, "b": 9.003, "c": 11.999, "beta": 102.51}, "sites": [["N", "8f", 0.1045, 0.248, 0.0682], ["H", "8f", -0.0033, 0.2037, 0.9403], ["H", "8f", 0.0676, -0.01, 0.8618], ["H", "8f", 0.2238, 0.0722, 0.4523], ["H", "8f", 0.199, 0.4216, 0.8817], ["Cu", "8f", 0.0438, 0.4149, 0.1303], ["C", "8f", 0.0632, 0.1691, 0.9772], ["C", "8f", 0.1033, 0.0521, 0.9344], ["C", "8f", 0.1866, 0.2117, 0.1174], ["C", "8f", 0.1896, 0.0169, 0.985], ["C", "8f", 0.2331, 0.0994, 0.0779], ["Br", "8f", 0.2398, 0.3204, 0.2485], ["Cl", "4e", 0, 0.2432, 0.25], ["Cl", "4e", 0, 0.5867, 0.25], ["Cl", "8f", 0.1006, 0.413, 0.528]], "relaxed_in": "r²SCAN+rVV10", "starting_structure": "a measured one from the Crystallography Open Database"}, "values": {"magnetic_order": "antiferromagnetic", "kind_of_order_is_decided_in_this_method": true, "net_moment_μB_per_formula_unit": 0.0, "site_moments_μB": {"N": [0.05, -0.05], "Cu": [0.59, -0.59], "Cl3": [0.08, -0.08]}, "list_of_orders": [{"order": "the ground state's order (spins opposed in all of the Cu–Cu pairs at 3.41 Å and all at 7.88 Å)", "energy_meV_per_magnetic_atom": -0.2}, {"order": "spins opposed in none of the Cu–Cu pairs at 3.41 Å and half at 7.88 Å", "energy_meV_per_magnetic_atom": -0.2}, {"order": "spins opposed in all of the Cu–Cu pairs at 3.41 Å and none at 7.88 Å", "energy_meV_per_magnetic_atom": -0.2}, {"order": "spins opposed in all of the Cu–Cu pairs at 3.41 Å and half at 7.88 Å", "energy_meV_per_magnetic_atom": -0.1}, {"order": "parallel spins", "energy_meV_per_magnetic_atom": 0}]}, "ground_state": {"method": "r²SCAN+rVV10", "program": "dft", "energy_above_hull_meV_per_atom": 272}, "notes_on_the_results": {"notes": ["By their coarse meshes of k-points, the list's energies can be several meV off.", "The lowest orders that were compared lie within 1 meV per magnetic atom of each other, so in this method the crystal would order only below about 10 K, if at all, unless other pairs of spins couple more strongly.", "Spins are opposed in all of the Cu–Cu pairs at 3.44 Å and in none at 3.49 Å. The spins form (001) layers 2.8 to 3.1 Å apart, two up and two down.", "This is the lowest state found from 14 collinear starts. The list's distances and energies, per Cu, are from rougher runs with fewer k-points, on the structure relaxed from parallel spins. With the two compared states relaxed and with the full k-points, this state lies 0.9 meV per Cu below parallel spins. The list leaves out further states, from 0.0 up."]}}